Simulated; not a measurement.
{"fragment": "cyclo[C(CHCH)CHCHCHCH]", "formula": "C7H6", "face": "Ru(0001)", "about": "Part of a network of reactions for the thermal atomic layer deposition of Ru on itself. The slab was cut from the crystal at rev-vdW-DF2's lattice (a = 2.711, c = 4.276 Å), and is 6.4 Å thick, with its lowest 50% of atoms held. In rev-vdW-DF2's tests of this slab with Cl, CO and an adatom, a finer k-mesh than the energies' moved an energy of adsorption by up to 0.01 eV (0.5%), a wider cell (where the site was the same) by 0.01 eV (0.6%), and more held layers by 0.07 eV (3.3%), where the percentages are of those energies' mean size.", "method": "Plane-wave PAW DFT. rev-vdW-DF2 made the structures and vibrations, from starts that learned potentials proposed, and r²SCAN+rVV10, optB88-vdW and RPBE are single points on those structures. optB88-vdW is close kin to rev-vdW-DF2, so their agreement shows little, and RPBE has no dispersion, so it binds large fragments too weakly. A star marks what is adsorbed. Each fragment is alone in its cell on a clean face, where a film that grows is crowded and rough. Energies are electronic, with no zero-point energy unless they say so. The slab is Ru64, with its lowest 32 atoms held, in a cell of 1.02 nm² by 22.5 Å, with a dipole correction. Its k-mesh is 2×2 shifted for structures and 3×3 shifted for energies, which are extrapolated from a Gaussian smearing of 0.2 eV. Each energy had a search for lower electronic states. rev-vdW-DF2's also tested for a magnet, and the other methods have spin only where it found one. Free molecules and solids were relaxed in rev-vdW-DF2 too, in cells and meshes of their own, and each method has one cutoff for them and the slab. Atoms count as bonded within 1.22 times the sum of their covalent radii plus 0.1 Å, and hollows of different stacking aren't told apart. Wavenumbers are with the slab held still, so by the reduced mass the stretch of a bond to one of its atoms is too low, by up to about half where that atom is much the lighter.", "search": "The learned potential PET-MAD relaxed 64 starts, which were made by docking it at random sites. It then tried 32 changes to the lowest. Another learned potential relaxed 96 more starts. DFT relaxed 3 of the proposed structures.", "known_errors": ["Against 9 binding energies of H, O and small molecules on Ru, Rh and Ir, derived from measurements, the mean absolute error was 0.33 eV (29% of the mean size) in rev-vdW-DF2, 0.49 (43%) in r²SCAN+rVV10, 0.33 (29%) in optB88-vdW and 0.29 (25%) in RPBE. In rev-vdW-DF2, all of them were too strong. RPBE's error is mostly that of NH₃ and two alkanes, which it binds too weakly or not at all. In rev-vdW-DF2, 7 differences between them of over 0.2 eV (0.61 on average) were 25% off, and 100% had the right sign. So rev-vdW-DF2 missed our pass mark (0.2 eV and 25%, with differences under 50% off and 85% right in sign). Trends between faces are barely tested. No measured case had a halogen, a precursor or a large ligand, or was on Mo or a compound.", "A random 75 early fragments were searched again, about three times as hard and from another seed. In rev-vdW-DF2 that found a state over 0.1 eV lower (3% of a mean formation energy) in 6 of them, by at most 0.8 eV. The larger ones among them had had about 50 to 65 starts on PET-MAD, where later ones have 112."], "first_starts_that_became_something_else_on_PET-MAD": {"cyclo[C(CCH)CHCHCHCH]* + H*": 3, "cyclo[C(CHCH)CHCCHCH]* + H*": 1}, "formation_energy_eV": {"reaction": "7 CH4(g) → cyclo[C(CHCH)CHCHCHCH]* + 11 H2(g)", "rev-vdW-DF2": 5.17, "r²SCAN+rVV10": 5.85, "optB88-vdW": 5.4, "RPBE": 7.96, "range": "2.79 eV, 46% of their mean size (0.68 eV without RPBE)", "signs": "agree"}, "in_rev-vdW-DF2": {"bonded": "C to 3 Ru; C to 1 Ru (×6)", "bonds_to_the_slab_Å": {"C1–Ru(s)": [2.06, 2.18, 2.38], "C3–Ru(s)": [2.18], "C5–Ru(s)": [2.5], "C6–Ru(s)": [2.16], "C8–Ru(s)": [2.32], "C10–Ru(s)": [2.39], "C12–Ru(s)": [2.17]}, "own_bonds_Å": {"C1–C3": 1.45, "C3–C5": 1.46, "C5–C6": 1.45, "C6–C8": 1.48, "C8–C10": 1.43, "C5–C12": 1.47, "C10–C12": 1.47}, "bader_charge_e": -0.75, "bader_charges_e": {"C1": -0.38, "C3": -0.1, "C5": -0.07, "C6": -0.13, "C8": -0.12, "C10": -0.11, "C12": -0.14}, "work_function_eV": {"clean": 5.3, "with_it": 4.36}, "d_band_centre_of_the_bonded_atoms_when_clean_eV": -1.46, "largest_move_of_a_slab_atom_Å": 0.1, "wavenumbers_cm-1": "85 116 177 259 304 339 357 452 466 504 576 601 663 726 732 735 757 773 820 857 872 949 966 1028 1045 1111 1162 1182 1253 1281 1316 1342 1383 2567 3011 3066 3076 3091 3104", "poses_and_their_eV_above_it_on_the_structures_mesh": [["C to 3 Ru; C to 1 Ru (×6)", 0.0], ["C to 2 Ru; C to 1 Ru (×6)", 0.32], ["C to 3 Ru; C to 1 Ru (×6)", 0.33]], "structure_Å": "C1 0.00 0.00 1.55; H2 -0.94 -0.45 2.01; C3 1.20 -0.55 2.15; H4 1.12 -1.42 2.81; C5 2.51 0.10 2.09; C6 2.80 1.52 2.11; H7 2.11 2.24 2.55; C8 4.27 1.67 2.19; H9 4.75 2.55 2.62; C10 4.85 0.36 2.23; H11 5.84 0.15 2.62; C12 3.78 -0.64 2.15; H13 3.86 -1.61 2.65; Ru(s) -1.55 -0.98 0.04; Ru(s) 1.17 -1.01 0.02; Ru(s) -0.19 1.41 0.07; Ru(s) 2.53 1.42 -0.03; Ru(s) 5.22 1.37 0.10; Ru(s) 3.89 -0.98 0.01"}, "run_times": ["a search for a fragment's poses with the learned potential PET-MAD (77 atoms): 285 s on 16 vCPUs (AMD EPYC).", "relaxations with a learned potential, and not DFT (77 atoms): 17 s on one shared H100.", "rev-vdW-DF2 relaxation of a slab, 4 runs (64 to 77 atoms): 29 to 106 s each on 16 vCPUs (AMD EPYC).", "rev-vdW-DF2 single point on a slab, with a search for lower electronic states, 3 runs (64 to 77 atoms): 16 to 310 s each on 16 vCPUs (AMD EPYC).", "r²SCAN+rVV10 single point on a slab, with a search for lower electronic states, 2 runs (64 to 77 atoms): 130 to 202 s each on 16 vCPUs (AMD EPYC).", "optB88-vdW single point on a slab, with a search for lower electronic states, 2 runs (64 to 77 atoms): 32 to 59 s each on 16 vCPUs (AMD EPYC).", "RPBE single point on a slab, with a search for lower electronic states, 2 runs (64 to 77 atoms): 24 to 46 s each on 16 vCPUs (AMD EPYC).", "rev-vdW-DF2 force constants of an adsorbate by finite differences in the DFT code, 3 runs (77 atoms): 249 to 310 s each on 16 vCPUs (AMD EPYC)."]}